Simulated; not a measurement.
{"formula": "Sc5Ni2In4", "space_group": "Pbam", "property": "orbital make-up of the electronic states", "method": {"name": "r²SCAN, with Löwdin's projections of the states", "program": "our DFT code", "known_error": "In our tests on 61 crystals, our DFT code and VASP agreed within 0.05 eV on a centre and 1 point on a share nine times in ten, but another choice of orbitals often changes a share by 10 to 60% of itself, and typically moves a centre by 0.1 eV, or by 0.3 for an early metal's d and 0.7 for a metal's p."}, "notes": ["Our DFT code projects the states on free atoms' orbitals, made orthogonal by Löwdin's method, and our own script averages over energy, so counts and shares are approximate.", "A shell's centre is the mean energy of the middle 80% of its filled states, over all its element's atoms, and its marks are the means around their 10% and 90% points. Its count includes its share of the bonds, so a formally empty shell has one too.", "Energies are from the Fermi level, and states are counted down to −12 eV, or −17 for Sc 3d, In 5s and In 5p. A shell may have gaps between its marks, so its centre is a mean and needn't be a level. Weight in a distant band can pull a mark far out, and the centre too.", "Densities of states are of both spins, and are converged to about 5%, except beside narrow peaks and in dips. Those at the Fermi level are averaged over about 0.1 eV, so beside a steep edge they take in its tail.", "The rest of the states lies in shells that aren't named, such as most elements' outer s, or in no orbital, as between the atoms. Most metals' empty p shells aren't projected on, so their neighbours' counts and shares take in part of that weight.", "The d shell of Sc is wide enough to take in part of the neighbours' states, so its weight in the filled states and at the Fermi level can be too high.", "These states are calculated without spin–orbit coupling, which would split In 5p."], "caution": "The crystal's structure or ground state is in some doubt; see the notes after the results.", "values": {"filled_shells": {"Sc 3d": {"electrons_per_atom": 1.9, "centre_eV": -1.78, "lower_mark_eV": -4.6, "upper_mark_eV": -0.3}, "Ni 3d": {"electrons_per_atom": 8.9, "centre_eV": -2.11, "lower_mark_eV": -2.7, "upper_mark_eV": -1.3}, "In 5s": {"electrons_per_atom": 1.2, "centre_eV": -6.04, "lower_mark_eV": -8.0, "upper_mark_eV": -2.8}, "In 5p": {"electrons_per_atom": 2.5, "centre_eV": -2.56, "lower_mark_eV": -5.9, "upper_mark_eV": -0.7}}, "states_at_the_fermi_level_per_eV_per_atom": 0.48, "mean_states_per_eV_per_atom_in_ranges_from_the_fermi_level": {"−1.5 to 0 eV": 0.68, "−0.3 to 0 eV": 0.53, "0 to 0.3 eV": 0.51, "0 to 1.5 eV": 0.72}, "shares_at_the_fermi_level_percent": {"Sc 3d": 58, "In 5p": 20, "Ni 3d": 9, "In 5s": 2, "the rest": 11}, "states_at_the_fermi_level_per_eV_per_atom_of_its_element": {"Sc 3d": 0.61, "Ni 3d": 0.23, "In 5s": 0.022, "In 5p": 0.26}}, "structure": {"cell": {"a": 7.557, "b": 17.161, "c": 3.35}, "sites": [["Sc", "2a", 0, 0, 0], ["Sc", "4g", 0.123, 0.4128, 0], ["Sc", "4g", 0.2469, 0.721, 0], ["Ni", "4h", 0.0387, 0.3052, 0.5], ["In", "4h", 0.0709, 0.8478, 0.5], ["In", "4h", 0.2015, 0.568, 0.5]], "relaxed_in": "r²SCAN", "starting_structure": "a calculated one from the Open Quantum Materials Database"}, "ground_state": {"method": "r²SCAN", "program": "our DFT code", "energy_above_hull_meV_per_atom": 0, "magnetic_order": "antiferromagnetic", "kind_of_order_is_decided_in_this_method": false}, "notes_on_the_results": {"notes": ["Within 1.5 eV of the Fermi level the density of states, per eV and atom and averaged over about 0.1 eV, is highest (1.22) at the upper end of that range. Within 1.5 eV of the Fermi level it is lowest (0.48) at the Fermi level.", "The remaining notes are on the crystal's structure and ground state.", "The magnetic order is undecided, since the lowest states are too close to rank with confidence. DFT often gives a metal weak moments that the real one lacks, so this one's may not be real."]}, "run_times": {"this_property": ["Our DFT code, r²SCAN single point with density of states (44 atoms, 165 k-points, 540-point k-mesh for the density of states, spin-polarised): 62 min on 16 vCPUs (Intel Xeon)."]}}